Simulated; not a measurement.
{"formula": "W3NiP4", "space_group": "Pm", "property": "electric field gradients and quadrupole couplings", "method": {"name": "r²SCAN", "program": "our DFT code", "known_error": "In our tests on 74 crystals, 83 quadrupole couplings of various elements lay typically 10% from the measured ones, and within 25% four times in five, though small ones can be far off."}, "notes": ["The gradients are for atoms at rest. Vzz is the tensor's principal value of largest size. A coupling is the size of eQVzz/h, for the isotope's tabulated quadrupole moment Q (Stone, IAEA, INDC(NDS)-0833, 2021). A site's number counts its element's sites in the structure's order.", "Spin–orbit coupling is left out, which can move the gradients at and beside W. In our tests it moved some heavy elements' by next to nothing, and Bi's in Bi₂Se₃ by over half.", "The gradient at Ni is less sure than the known error says. In our repeats of gradients over 0.3 × 10²¹ V/m² that passed our other checks, our DFT code's and VASP's sizes differed by over a quarter at 17 of 48 sites of Ni and 12 of 44 of Ir, against 4% of all others.", "We haven't compared a gradient at W1, W2 and W3 with measurement, so the known error doesn't cover it."], "caution": "Some of these results are doubtful; see the notes after them.", "structure": {"cell": {"a": 5.66, "b": 3.24, "c": 6.141, "beta": 90.09}, "sites": [["W", "1a", 0, 0, 0], ["W", "1a", 0.4924, 0, 0.8955], ["W", "1b", 0.0172, 0.5, 0.3818], ["Ni", "1b", 0.5181, 0.5, 0.494], ["P", "1a", 0.3227, 0, 0.2751], ["P", "1a", 0.7979, 0, 0.6227], ["P", "1b", 0.1955, 0.5, 0.7509], ["P", "1b", 0.6959, 0.5, 0.1248]], "relaxed_in": "r²SCAN", "starting_structure": "a guess, made by putting other elements into another crystal's structure, and relaxing or resizing it with learned potentials"}, "values": {"sites": {"W1": {"Vzz_1e21_V_per_m2": 11.1, "asymmetry": 0.34}, "W2": {"Vzz_1e21_V_per_m2": 16.7, "asymmetry": 0.94}, "W3": {"Vzz_1e21_V_per_m2": -21.3, "asymmetry": 0.65}, "Ni": {"Vzz_1e21_V_per_m2": -1.11, "asymmetry": 0.67, "Vzz_axis": "towards a neighbouring P", "isotope": "61Ni", "quadrupole_coupling_size_MHz": 4.36, "highest_NQR_line_MHz": 2.34}, "P1": {"Vzz_1e21_V_per_m2": -1.35, "asymmetry": 0.79}, "P2": {"Vzz_1e21_V_per_m2": -5.19, "asymmetry": 0.06}, "P3": {"Vzz_1e21_V_per_m2": -3.02, "asymmetry": 0.26}, "P4": {"Vzz_1e21_V_per_m2": 4.82, "asymmetry": 0.88}}}, "ground_state": {"method": "r²SCAN", "program": "our DFT code", "energy_above_hull_meV_per_atom": 103, "magnetic_order": "none"}, "notes_on_the_results": {"notes": ["By Löwdin's projections, Ni's d orbitals hold 8.85 electrons, and dxy + dx²−y² − (dxz + dyz)/2 − dz² is −0.04, with z along the axis of Vzz. These counts move charge from anions to cations, so they compare only between sites with like neighbours, and to about 0.03 electron. A positive imbalance makes Vzz more positive, but uneven p orbitals, which aren't counted, often outweigh it.", "At W1, W2, W3, P1, P2, P3 and P4, a coarser mesh of k-points may change the gradient by up to a quarter, or by 0.04 × 10²¹ V/m² where it is small.", "Where the asymmetry is near 1, Vzz's sign and axis say little."]}, "run_times": {"this_property": ["Our DFT code, r²SCAN single point with electric field gradients, 2 runs (8 atoms): 23 s (1,568 k-points) and 62 s (3,528 k-points) on 16 vCPUs (AMD EPYC).", "Our DFT code, r²SCAN single point (8 atoms, 792 k-points): 18 s on 16 vCPUs (AMD EPYC).", "Together these used 27 vCPU-minutes."]}}